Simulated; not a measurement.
{"formula": "Sc2Cr4Zn3C3", "space_group": "C2/c", "property": "altermagnetism and spin splitting", "method": {"name": "r²SCAN", "program": "dft", "known_error": "Its classing of a given order agreed with a second analysis for all 137 antiferromagnets in our tests, so it is as sure as the calculated order and structure."}, "notes": ["The remaining notes are on the crystal's structure and ground state.", "r²SCAN can give a metal moments that are too large, or that the real one lacks, and can choose the wrong order."], "structure": {"cell": {"a": 9, "b": 5.198, "c": 13.237, "beta": 103.64}, "sites": [["Sc", "8f", 0.0409, 0.0795, 0.8886], ["Cr", "8f", 0.1089, 0.4052, 0.0742], ["Cr", "8f", 0.2304, 0.4221, 0.4258], ["Zn", "4e", 0, 0.4278, 0.25], ["Zn", "8f", 0.2454, 0.1609, 0.2509], ["C", "4c", 0.25, 0.25, 0], ["C", "8f", 0.0866, 0.26, 0.4997]], "relaxed_in": "r²SCAN", "starting_structure": "a calculated one from the Open Quantum Materials Database"}, "values": {"is_altermagnet": false, "largest_spin_moment_within_a_sphere_μB": 1.43, "best_other_order_less_best_altermagnet_meV_per_magnetic_atom": -10}, "ground_state": {"method": "r²SCAN", "program": "dft", "energy_above_hull_meV_per_atom": 0, "magnetic_order": "antiferromagnetic"}, "notes_on_the_results": {"notes": ["In the calculated order, spins are opposed in all of the Cr1–Cr1 pairs at 2.62 Å and in all of the Cr2–Cr2 pairs at 2.62 Å. An element's sites are numbered as they come in the structure. The real crystal's pattern can be another.", "It isn't an altermagnet, since an inversion takes one spin's atoms to the other's, which makes the two spins' bands the same at every k-point. Of the orders that were searched, the best altermagnet lies 10 meV per Cr higher. That compares the best order of each sort on the structure and k-points of the search's rougher runs, and so leaves out what each gains by relaxing."]}}